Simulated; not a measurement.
{"formula": "Li3VSiO4(CO3)", "space_group": "P2_1/m", "property": "relaxed structure and formation energy", "method": {"name": "r²SCAN+U (U = 1 eV on V)", "program": "dft", "known_error": "On oxides and halides with a U in our tests, it missed measured formation enthalpies by 0.03 eV per atom and volumes by 1% on average. Its competing phases and elements may have used any of our builds. Put on one zero, their energies agreed within 0.13 meV per atom in nine of ten, but about one magnetic run in fifty ended in another state."}, "notes": ["A learned potential took the relaxation's first steps, and DFT finished it. No distortion of lower symmetry was looked for, except any that an order of spins or orbitals brings, so the crystal may be unstable against one.", "The hull is built from a list of measured and predicted phases of these elements, in the same method. Most of those were relaxed by a learned potential and then loosely by DFT, which in a few left the potential's cell as it was.", "The energies of the metals with a U, and of O₂, F₂ and Cl₂, each have a shift that is fitted to measured formation enthalpies.", "A label such as Li1 counts that element's sites, in the structure's order.", "Its gap is called direct or indirect in the zone of the magnetic cell, which is twice as large as the crystal's primitive cell and folds its bands.", "In our tests on oxides, the gap in r²SCAN with a U missed measured ones by 0.5 eV on average, and was about as often too wide as too narrow.", "r²SCAN+U can choose the wrong magnetic order, or give one to a crystal that really has none."], "caution": "Some of these results are doubtful; see the notes after them.", "values": {"formation_energy_eV_per_atom": -2.422, "energy_above_hull_meV_per_atom": 46, "band_gap_eV": 1.82, "gap_is_direct": true, "least_direct_gap_eV": 1.82, "density_g_per_cm3": 2.84, "volume_Å3_per_atom": 10.07, "magnetic_order": "antiferromagnetic", "kind_of_order_is_decided_in_this_method": true, "net_moment_μB_per_formula_unit": 0.0, "dimensions_of_bonding": 3, "is_polar": false, "nearest_neighbours_Å": {"C–O": 1.27, "Si–O": 1.62, "Li–O": 1.91, "V–O": 1.95}, "neighbours": {"Li1": "5 O (4 at 1.91 to 2.06 and 1 at 2.75 Å) and 1 Si at 2.56 Å [1 more O at 2.94 Å]", "Li2": "5 O (4 at 2.06 to 2.13 and 1 at 2.44 Å) [1 more O at 2.84 Å]", "V": "6 O at 1.95 to 2.16 Å [VO₆ octahedron, uneven bonds, angles 62 to 108°]", "Si": "4 O (1 at 1.62, 1 at 1.63 and 2 at 1.64 Å) [SiO₄ tetrahedron, angles 99 to 113°]", "C": "3 O (1 at 1.27, 1 at 1.29 and 1 at 1.30 Å)", "O1, O3 and O6": "1 Si at 1.62 to 1.64 Å, 1 V at 1.95 to 2.08 Å and 2 Li at 2.06 to 2.13 Å", "O2": "1 C at 1.30 Å, 1 V at 2.09 Å (C–O–V 93°) and 3 Li (2 at 2.44 and 1 at 2.75 Å)", "O4": "1 C at 1.27 Å and 3 Li (1 at 2.02 and 2 at 2.07 Å)", "O5": "1 C at 1.29 Å, 1 Li at 1.91 Å and 1 V at 2.16 Å"}, "shortest_distances_of_other_pairs_Å": {"Li–C": 2.73, "Li–Li": 2.77, "Li–V": 2.83, "V–Si": 3.23, "Si–Si": 4.0}, "lowest_mixture_of_other_formulas": [{"formula": "Li2CO3", "space_group": "C2/c", "share_of_atoms": 0.391, "formation_energy_eV_per_atom": -2.098, "structure_is_from": "the Materials Project"}, {"formula": "Li2VSiO5", "space_group": "P4/nmm", "share_of_atoms": 0.373, "formation_energy_eV_per_atom": -2.724, "structure_is_from": "the Materials Project"}, {"formula": "LiVSi2O6", "space_group": "C2/c", "share_of_atoms": 0.177, "formation_energy_eV_per_atom": -2.895, "structure_is_from": "the Materials Project"}, {"formula": "V3O5", "space_group": "P-1", "share_of_atoms": 0.047, "formation_energy_eV_per_atom": -2.519, "structure_is_from": "the Materials Project"}, {"formula": "C", "share_of_atoms": 0.012}], "energy_above_that_mixture_meV_per_atom": 46}, "structure": {"cell": {"a": 4.958, "b": 6.378, "c": 8.312, "beta": 94.91}, "sites": [["Li", "2e", 0.2178, 0.25, 0.11], ["Li", "4f", 0.2515, 0.533, 0.712], ["V", "2e", 0.8091, 0.25, 0.6797], ["Si", "2e", 0.286, 0.25, 0.4192], ["C", "2e", 0.6944, 0.25, 0.9676], ["O", "2e", 0.163, 0.25, 0.5933], ["O", "2e", 0.5147, 0.25, 0.8449], ["O", "2e", 0.6156, 0.25, 0.4477], ["O", "2e", 0.625, 0.25, 0.1117], ["O", "2e", 0.9434, 0.25, 0.9343], ["O", "4f", 0.1783, 0.0549, 0.3033]], "relaxed_in": "r²SCAN+U (U = 1 eV on V)", "before_relaxation": {"source": "a calculated one from the Materials Project", "space_group": "P2_1/m", "cell": {"a": 5.06, "b": 6.487, "c": 8.396, "beta": 94.79}, "sites": [["Li", "2e", 0.2252, 0.25, 0.1087], ["Li", "4f", 0.244, 0.5365, 0.708], ["V", "2e", 0.8068, 0.25, 0.6801], ["Si", "2e", 0.2858, 0.25, 0.4205], ["C", "2e", 0.7003, 0.25, 0.9702], ["O", "2e", 0.163, 0.25, 0.5947], ["O", "2e", 0.5203, 0.25, 0.8489], ["O", "2e", 0.6122, 0.25, 0.4495], ["O", "2e", 0.6335, 0.25, 0.1149], ["O", "2e", 0.946, 0.25, 0.9349], ["O", "4f", 0.1795, 0.0558, 0.3048]]}}, "notes_on_the_results": {"notes": ["Through its 5 O, Li1 shares edges with 1 Si and 1 C, and corners with 6 Li (Li–O–Li 93 to 104°), 4 V and 1 C. Through its 5 O, Li2 shares edges with 2 Li and 1 V, and corners with 3 Li (Li–O–Li 93 to 104°), 2 V, 3 Si and 2 C. Through its 6 O, V shares edges with 2 Li and 1 C, and corners with 8 Li and 4 Si. Through its 4 O, Si shares an edge with 1 Li, and corners with 6 Li and 4 V. Through its 3 O, C shares edges with 1 Li and 1 V, and corners with 5 Li.", "The formation energy is relative to bcc Li, V's fitted energy, diamond Si, graphite and O₂'s fitted energy.", "No other structure of this formula was found to lie lower.", "Occupations of the d shells' natural orbitals, out of 1 for each spin, with U = 1 eV on V: V, majority 0.99 × 2, 0.27, 0.20, 0.14 and minority 0.22, 0.18, 0.10, 0.07, 0.05.", "The electrons with a U may settle in several states, and this is the lowest that a search found in this cell."]}, "run_times": {"relaxation_and_ground_state": ["The learned potential PET-OMat, first guess at the structure, which DFT may not use (26 atoms): 15 s on 4 vCPUs (AMD EPYC).", "r²SCAN+U single point, 8 runs (26 atoms): from 11 s (24 k-points, light settings) to 31 s (36 k-points, spin-polarised) on 4 vCPUs (Intel Xeon), summing to 2.8 min.", "r²SCAN+U single point, 13 runs (spin-polarised): from 8 s (52 atoms, 18 k-points, light settings) to 50 s (52 atoms, 80 k-points) on 16 vCPUs, summing to 5.0 min.", "r²SCAN+U search for the lowest filling of the orbitals (26 atoms, 12 k-points, spin-polarised, light settings): 69 s on 4 vCPUs (Intel Xeon).", "r²SCAN+U search for the lowest filling of the orbitals (52 atoms, 8 k-points, spin-polarised, light settings): 9 s on 16 vCPUs (AMD EPYC).", "r²SCAN+U relaxation (26 atoms, 36 k-points, spin-polarised, 8 steps): 35 s on 16 vCPUs (Intel Xeon).", "r²SCAN+U single point with band energies, 2 runs (52 atoms, 80 k-points, spin-polarised): 3.3 min (bands at 94 k-points) and 3.4 min (bands at 126 k-points) on 16 vCPUs (Intel Xeon).", "Together these used 3.6 vCPU-hours."]}}